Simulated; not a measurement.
{"formula": "Ba2GaAl", "space_group": "R3m", "property": "relaxed structure and formation energy", "method": {"name": "r²SCAN+rVV10", "program": "dft", "known_error": "On layered crystals in our tests, it missed measured formation enthalpies by 0.08 eV per atom and volumes by 1.9% on average. Its competing phases and elements may have used any of our builds. Put on one zero, their energies agreed within 0.13 meV per atom in nine of ten, but about one magnetic run in fifty ended in another state."}, "notes": ["A learned potential took the relaxation's first steps, and DFT finished it. No distortion of lower symmetry was looked for, except any that an order of spins or orbitals brings, so the crystal may be unstable against one.", "The states at the Fermi level are averaged over about 0.1 eV.", "A label such as Ba1 counts that element's sites, in the structure's order.", "The formation energy is relative to bcc Ba, α-Ga and fcc Al."], "caution": "Some of these results are doubtful; see the notes after them.", "structure": {"cell": {"a": 4.479, "c": 27.421}, "sites": [["Ba", "3a", 0, 0, 0], ["Ba", "3a", 0, 0, 0.1766], ["Ga", "3a", 0, 0, 0.4214], ["Al", "3a", 0, 0, 0.7551]], "relaxed_in": "r²SCAN+rVV10", "before_relaxation": {"source": "a calculated one from the Open Quantum Materials Database", "space_group": "R3m", "cell": {"a": 4.504, "c": 27.565}, "sites": [["Ba", "3a", 0, 0, 0], ["Ba", "3a", 0, 0, 0.1765], ["Ga", "3a", 0, 0, 0.4217], ["Al", "3a", 0, 0, 0.7548]]}}, "values": {"formation_energy_eV_per_atom": -0.376, "cohesive_energy_eV_per_atom": 3.18, "band_gap_eV": 0.0, "states_at_fermi_level_per_eV_per_atom": 0.39, "unenhanced_sommerfeld_coefficient_mJ_per_K2_per_mol_of_atoms": 0.92, "density_g_per_cm3": 3.88, "volume_Å3_per_atom": 39.7, "magnetic_order": "antiferromagnetic", "kind_of_order_is_decided_in_this_method": true, "net_moment_μB_per_formula_unit": 0.0, "dimensions_of_bonding": 2, "is_polar": true, "nearest_neighbours_Å": {"Ga–Al": 2.59, "Ba–Al": 3.54, "Ba–Ga": 3.54}, "neighbours": {"Ba1": "3 Ga at 3.54 Å, 3 Al at 3.54 Å and 6 Ba at 4.48 Å", "Ba2": "3 Al at 3.54 Å, 3 Ga at 3.55 Å and 6 Ba at 4.48 Å", "Ga": "3 Al at 2.59 Å and 6 Ba (3 at 3.54 and 3 at 3.55 Å)", "Al": "3 Ga at 2.59 Å and 6 Ba at 3.54 Å"}, "energy_above_hull_meV_per_atom": null}, "notes_on_the_results": {"notes": ["The energy above the hull has no value, since the competing phases weren't searched for spins that no one atom holds, which could lower them too. Nor were the elements, so the formation energy may be too low. The crystal's state without spin lies at least 23 meV per atom above the hull, by our list of measured and predicted phases in the same method, and perhaps much more. Another structure of this formula, one from our own calculations in space group P-1, lies 16 meV per atom below the crystal's state without spin.", "The strongest bonds, judged by their lengths, form layers, and the shortest contact between those is Ba–Ba at 5.02 Å.", "The spin density's absolute value adds up to 0.55 μB per formula unit, and the moments within atomic spheres, without their signs, to 0.04. Before it's relaxed, this state lies 1.1 meV per atom below the one without spin, and 1.0 on a finer k-mesh. Another pattern of the spins is too close in energy to rank, so the pattern is in doubt, and with it the bands near the Fermi level. DFT often gives a metal weak moments that the real one lacks, so this one's may not be real.", "In its magnetic order, a distortion strains the crystal by up to 0.3% and shifts atoms by up to 0.01 Å, which is averaged out in the structure that is given."]}, "run_times": {"relaxation_and_ground_state": ["The learned potential PET-MAD, first guess at the structure, which DFT may not use (4 atoms): 17 s on 4 vCPUs (AMD EPYC).", "r²SCAN+rVV10 single point, 7 runs: from 8 s (4 atoms, 256 k-points, light settings) to 23 s (8 atoms, 128 k-points, spin-polarised, light settings) on 4 vCPUs (AMD EPYC), summing to 1.9 min.", "r²SCAN+rVV10 single point, 2 runs (8 atoms, 128 k-points, spin-polarised, light settings): 12 to 26 s each on 16 vCPUs (AMD EPYC).", "r²SCAN+rVV10 relaxation (4 atoms, 256 k-points, 6 steps): 16 s on 4 vCPUs (AMD EPYC).", "r²SCAN+rVV10 relaxation (4 atoms, 1,350 k-points, 4 steps): 13 s on 16 vCPUs (AMD EPYC).", "r²SCAN+rVV10 single point, 20 runs: from 11 s (4 atoms, 128 k-points, light settings) to 2.8 min (8 atoms, 64 k-points, spin-polarised, light settings) on 4 vCPUs (Intel Xeon), summing to 17 min.", "r²SCAN+rVV10 single point, 4 runs (8 atoms, spin-polarised): from 96 s (864 k-points) to 5.0 min (1,600 k-points) on 16 vCPUs (Intel Xeon), summing to 14 min.", "r²SCAN+rVV10 relaxation (8 atoms, 1,024 k-points, spin-polarised, 6 steps): 5.7 min on 16 vCPUs (Intel Xeon).", "r²SCAN+rVV10 single point with band energies (8 atoms, 1,024 k-points, bands at 213 k-points, spin-polarised): 3.4 min on 16 vCPUs (Intel Xeon).", "Together these used 7.6 vCPU-hours."]}}